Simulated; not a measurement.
{"formula": "CrO(SeO4)", "space_group": "P-1", "property": "orbital make-up of the electronic states", "method": {"name": "r²SCAN, with Löwdin's projections of the states", "program": "our DFT code", "known_error": "In our tests on 61 crystals, our DFT code and VASP agreed within 0.05 eV on a centre and 1 point on a share nine times in ten, but another choice of orbitals often changes a share by 10 to 60% of itself, and typically moves a centre by 0.1 eV, or by 0.3 for an early metal's d and 0.7 for a metal's p."}, "notes": ["Our DFT code projects the states on free atoms' orbitals, made orthogonal by Löwdin's method, and our own script averages over energy, so counts and shares are approximate.", "A shell's centre is the mean energy of the middle 80% of its filled states, over all its element's atoms, and its marks are the means around their 10% and 90% points. Its count includes its share of the bonds, so a formally empty shell has one too.", "What a shell has below the lowest energy that is counted, as in the 2s bands of N, O and F, is left out, so its count can be short.", "Energies are from the valence-band top, and states are counted down to −12 eV. A shell may have gaps between its marks, so its centre is a mean and needn't be a level. Weight in a distant band can pull a mark far out, and the centre too.", "The shares of the highest filled and the lowest empty state are means over any states that are degenerate with them. Those within 0.3 eV can differ, since a flatter band nearby can outweigh that state.", "The rest of the states lies in shells that aren't named, such as most elements' outer s, or in no orbital, as between the atoms. Most metals' empty p shells aren't projected on, so their neighbours' counts and shares take in part of that weight.", "These states are calculated without spin–orbit coupling, which would split Se 4p.", "The remaining notes are on the crystal's structure and ground state.", "r²SCAN can choose the wrong magnetic order, or give one to a crystal that really has none."], "caution": "The crystal's structure or ground state is in some doubt; see the notes after the results.", "structure": {"cell": {"a": 5.242, "b": 5.265, "c": 7.008, "alpha": 109.67, "beta": 109.46, "gamma": 91.14}, "sites": [["Cr", "1a", 0, 0, 0], ["Cr", "1b", 0, 0, 0.5], ["Se", "2i", 0.3788, 0.6244, 0.2512], ["O", "2i", 0.0442, 0.9585, 0.7419], ["O", "2i", 0.2507, 0.7336, 0.0482], ["O", "2i", 0.2748, 0.7575, 0.4583], ["O", "2i", 0.2855, 0.3237, 0.6558], ["O", "2i", 0.3174, 0.2908, 0.1579]], "relaxed_in": "r²SCAN", "starting_structure": "a calculated one from the Alexandria database"}, "values": {"filled_shells": {"Cr 3d": {"electrons_per_atom": 4.0, "centre_eV": -3.53, "lower_mark_eV": -6.9, "upper_mark_eV": -0.8}, "Se 4p": {"electrons_per_atom": 1.4, "centre_eV": -7.31, "lower_mark_eV": -8.1, "upper_mark_eV": -4.1}, "O 2p": {"electrons_per_atom": 4.8, "centre_eV": -4.04, "lower_mark_eV": -7.8, "upper_mark_eV": -2.0}}, "shares_within_0.3_eV_of_the_valence_band_top_percent": {"Cr 3d": 49, "O 2p": 47, "the rest": 4}, "shares_within_0.3_eV_of_the_conduction_band_bottom_percent": {"O 2p": 51, "Cr 3d": 44, "the rest": 5}, "shares_of_the_highest_filled_state_percent": {"Cr 3d": 48, "O 2p": 48, "the rest": 4}, "shares_of_the_lowest_empty_state_percent": {"O 2p": 51, "Cr 3d": 44, "the rest": 5}}, "ground_state": {"method": "r²SCAN", "program": "our DFT code", "energy_above_hull_meV_per_atom": 55, "magnetic_order": "antiferromagnetic", "kind_of_order_is_decided_in_this_method": false}, "notes_on_the_results": {"notes": ["The remaining notes are on the crystal's structure and ground state.", "The magnetic order is undecided, since the lowest states are too close to rank with confidence.", "Without a U, the gap in r²SCAN of a compound with moments on an open d shell can be several times too narrow."]}, "run_times": {"this_property": ["Our DFT code, r²SCAN single point with density of states (28 atoms, 100 k-points, 648-point k-mesh for the density of states, spin-polarised): 3.8 min on 16 vCPUs (AMD EPYC)."]}}